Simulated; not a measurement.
{"formula": "La4BiNTe", "space_group": "Cmcm", "property": "magnetic ground state among collinear orders", "method": {"name": "r²SCAN+rVV10", "program": "dft", "known_error": "On metals with no moment on V to Ni or in an f shell in our tests, it told rightly whether a magnet has a net moment or is an antiferromagnet in 4 of 7, gave moments to 7 of 18 that have no magnetic order, and made weak magnets' moments several times too large. Its competing phases and elements may have used any of our builds. Put on one zero, their energies agreed within 0.13 meV per atom in nine of ten, but about one magnetic run in fifty ended in another state."}, "notes": ["The moments are spins alone, and a site's is that within a sphere whose radius is about 0.4 of its atom's shortest bond.", "A label such as La1 counts that element's sites, in the structure's order.", "The values with spin–orbit coupling rest on a further run, with no atom moved and the spins started along c. All the others leave it out."], "caution": "Some of these results are doubtful; see the notes after them.", "structure": {"cell": {"a": 6.656, "b": 18.408, "c": 6.721}, "sites": [["La", "4c", 0, 0.0696, 0.25], ["La", "4c", 0, 0.4201, 0.25], ["La", "8d", 0.25, 0.25, 0], ["Bi", "4c", 0, 0.6096, 0.25], ["N", "4c", 0, 0.2982, 0.25], ["Te", "4c", 0, 0.8894, 0.25]], "relaxed_in": "r²SCAN+rVV10", "starting_structure": "a calculated one from the Alexandria database"}, "values": {"magnetic_order": "antiferromagnetic", "kind_of_order_is_decided_in_this_method": true, "net_moment_μB_per_formula_unit": 0.0, "site_moments_μB": {"La1": [0.24, -0.24]}, "with_spin_orbit": {"sizes_of_spin_moments_μB": {"La": {"from": 0.0, "to": 0.21}}}, "without_it_on_the_same_k_points": {"sizes_of_spin_moments_μB": {"La": {"from": 0.0, "to": 0.22}}}, "list_of_orders": [{"order": "spins opposed in all of the La1–La1 pairs at 4.23 Å and all at 8.09 Å", "energy_meV_per_magnetic_atom": -9.9}, {"order": "the ground state's order (spins opposed in none of the La1–La1 pairs at 4.23 Å and all at 8.09 Å)", "energy_meV_per_magnetic_atom": -9.3}, {"order": "parallel spins (0.1 μB on La)", "energy_meV_per_magnetic_atom": -4.3}, {"order": "no moments", "energy_meV_per_magnetic_atom": 0}]}, "ground_state": {"method": "r²SCAN+rVV10", "program": "dft", "energy_above_hull_meV_per_atom": 85}, "notes_on_the_results": {"notes": ["By their coarse meshes of k-points, the list's energies can be several meV off.", "Spins are parallel out to 7.88 Å, and opposed in all of the La1–La1 pairs at 8.15 Å and in none at 9.46 Å. The spins form alternating (100) layers, 3.3 Å apart. The pairs that Te bridges at over 140° are La–Te–La at 6.72 Å (155°), all parallel. Only some starts reach its moments, and DFT often gives such a metal moments that the real one lacks, so this one's may not be real.", "This is the lowest state found from ten collinear starts. The list's distances and energies, per magnetic atom, are from rougher runs with fewer k-points, on the structure relaxed from parallel spins. With the two compared states relaxed and with the full k-points, this state lies 23 meV per magnetic atom below the state without moments. The order that is lowest in the list has no final run to set against this one, so the pattern of the opposed spins is in doubt. The atoms that count as magnetic here are 1/4 of the La.", "This order ends lower than in the list, after a relaxation that strains the crystal by up to 1.0% and shifts atoms by up to 0.07 Å."]}}